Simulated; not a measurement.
{"formula": "Na3La5Cl18", "space_group": "P-6", "property": "refractive index and optical absorption", "method": {"name": "r²SCAN+rVV10 by independent particles, moved to HSE06's gap, without excitons, local fields, phonons or spin–orbit coupling", "program": "dft", "known_error": "In our tests on 54 crystals with direct gaps over 1.2 eV, it missed the refractive index measured below the gap by 3% on average, while Abbe numbers were about a quarter too high, and absorption near the edge was often only half the measured."}, "notes": ["r²SCAN+rVV10 misplaces the f levels of La, so the transitions from or to them are unreliable.", "The onsets rest on HSE06's gap, which is too narrow in such halides, and leave out excitons, which lower a real edge and so take back part of that error. In our tests on five, that gap lay from 1.5 eV under the measured edge of absorption to 0.3 above it.", "The remaining notes are on the crystal's structure and ground state.", "The gap of a halide in r²SCAN+rVV10 is typically 25 to 35% too narrow, by our tests."], "caution": "Some of these results are doubtful; see the notes after them.", "structure": {"cell": {"a": 7.546, "c": 12.989}, "sites": [["Na", "1a", 0, 0, 0], ["Na", "2h", "1/3", "2/3", 0.1489], ["La", "1f", "2/3", "1/3", 0.5], ["La", "2g", 0, 0, 0.3325], ["La", "2i", "2/3", "1/3", 0.1638], ["Cl", "3j", 0.4272, 0.0413, 0], ["Cl", "3k", 0.0288, 0.7516, 0.5], ["Cl", "6l", 0.0235, 0.7486, 0.1698], ["Cl", "6l", 0.4199, 0.0513, 0.3338]], "relaxed_in": "r²SCAN+rVV10", "starting_structure": "a calculated one from the Materials Project"}, "values": {"refractive_index_at_long_wavelengths": 1.84, "electronic_permittivity": 3.38, "refractive_index_at_589_nm": 1.87, "refractive_index_at_589_nm_by_polarisation": {"across c": 1.86, "along c": 1.89}, "birefringence_at_long_wavelengths": 0.024, "birefringence_at_589_nm": 0.026, "abbe_number": 41, "onset_of_direct_absorption_at_1_per_μm_eV": 5.83, "onset_above_band_gap_eV": 0.09, "onset_of_direct_absorption_at_10_per_μm_eV": 5.98, "direct_absorption_at_589_nm_per_μm": 0, "efficiency_of_an_ideal_solar_cell_0.5_μm_thick_by_direct_absorption_percent": 0.0}, "ground_state": {"method": "r²SCAN+rVV10", "program": "dft", "energy_above_hull_meV_per_atom": 9, "magnetic_order": "none"}, "notes_on_the_results": {"notes": ["Every transition is moved up by 1.37 eV, which makes the least direct gap 5.76 eV, as in HSE06. The band gap in HSE06 is 5.74 eV, and without phonons nothing is absorbed between the two.", "The transition across r²SCAN+rVV10's least direct gap, at Γ, is forbidden or nearly so: its Kane energy 2|p|²/m is under 0.01 eV. The first transition at that point whose mean Kane energy is 1 eV or more lies 1.89 eV higher.", "Up to 13 eV, the mean ε₂, smoothed by 0.1 eV, has a peak of 6.9 at 8.9 eV.", "Spin–orbit coupling, which is left out, narrows the band gap by 0.06 eV, and may move the onsets by as much."]}, "run_times": {"this_property": ["HSE06 single point with band energies (26 atoms, 18 k-points, bands at 3 k-points): 76 s on 16 vCPUs (Intel Xeon).", "r²SCAN+rVV10 single point with independent-particle optics (26 atoms, 48 k-points, 281 bands, k·p interpolation between the k-points): 58 s on 16 vCPUs (Intel Xeon).", "r²SCAN+rVV10 single point with independent-particle optics (26 atoms, 48 k-points, 1 k-point for the optics, 119 empty bands): 34 s on 16 vCPUs (Intel Xeon).", "Together these used 45 vCPU-minutes."]}}